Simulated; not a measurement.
{"formula": "CsHSi2O5", "space_group": "Pnma", "property": "large polarons", "method": {"name": "r²SCAN, by Fröhlich's model and Feynman's solution of it, from the band masses, the Born charges and the vibrations at Γ", "program": "dft", "known_error": "In our tests on six simple semiconductors and halides, the electrons' coupling lay within 20% of the value that follows from measurements in five (listed by Devreese, arXiv:cond-mat/0004497) and was half of it in CuCl (whose measured phonon we took from memory), and holes, edges of d or f bands and compounds of Pb, Bi or Po weren't tested."}, "notes": ["The remaining notes are on the crystal's structure and ground state.", "The gap in r²SCAN is typically 20 to 30% too narrow, by our tests."], "caution": "Some of these results are doubtful; see the notes after them.", "structure": {"cell": {"a": 4.984, "b": 8.84, "c": 12.866}, "sites": [["Cs", "4c", 0.0721, 0.25, 0.4436], ["H", "4a", 0, 0, 0], ["Si", "8d", 0.027, 0.5701, 0.1818], ["O", "4c", 0.4508, 0.25, 0.6556], ["O", "8d", 0.1036, 0.027, 0.0822], ["O", "8d", 0.221, 0.532, 0.2808]], "relaxed_in": "r²SCAN", "starting_structure": "a calculated one from the Materials Project"}, "values": {"electron_frohlich_coupling": null, "electron_polaron_binding_meV": null, "electron_polaron_mass_m_e": null, "hole_frohlich_coupling": null, "hole_polaron_binding_meV": null, "hole_polaron_mass_m_e": null, "mean_longitudinal_polar_phonon_meV": null}, "ground_state": {"method": "r²SCAN", "program": "dft", "energy_above_hull_meV_per_atom": 0, "magnetic_order": "none"}, "notes_on_the_results": {"notes": ["A vibration at Γ is imaginary, at 555i cm⁻¹, so the crystal would distort. That vibration's kinetic energy is 73% H and 19% Si. The model can't be solved with that vibration. ε∞, which doesn't depend on the vibrations, is 2.34."]}, "run_times": {"this_property": ["r²SCAN DFPT Γ-point phonons, permittivity and Born charges with their ground state (36 atoms, 24 k-points, further k-points of its own for the field's response): 1.9 min on 16 vCPUs (AMD EPYC).", "r²SCAN single point with band energies, 2 runs (36 atoms, 24 k-points, bands at 56 k-points): 20 to 21 s each on 16 vCPUs (AMD EPYC).", "Together these used 42 vCPU-minutes."]}}